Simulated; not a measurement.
{"formula": "Li2MnGeBr6", "space_group": "R3", "property": "Bader charges", "method": {"name": "r²SCAN+U+rVV10 (U = 1.7 eV on Mn), with Bader's analysis of the density", "program": "our DFT code", "known_error": "In our tests on over 100 crystals, our DFT code's and VASP's mean charges of an element differed by 0.01 e in the median, and by about 0.3 e at most, in perchlorates, where our DFT code's match a calculation with all the electrons."}, "notes": ["A Bader charge is not an oxidation state: in a salt it's usually smaller, and in an alloy it also counts how the atoms share the space.", "Our own script averages the atoms' charges, and gives any maximum of the density on a bond between two like atoms of a non-metal or metalloid to those atoms.", "The remaining notes are on the crystal's structure and ground state.", "In our tests on five chlorides and bromides, the gap in r²SCAN with a U was up to 1.5 eV too narrow.", "r²SCAN+U+rVV10 can choose the wrong magnetic order, or give one to a crystal that really has none."], "structure": {"cell": {"a": 6.778, "c": 18.763}, "sites": [["Li", "3a", 0, 0, 0], ["Li", "3a", 0, 0, 0.4969], ["Mn", "3a", 0, 0, 0.686], ["Ge", "3a", 0, 0, 0.1872], ["Br", "9b", 0.0105, 0.693, 0.5939], ["Br", "9b", 0.0087, 0.3427, 0.7574]], "relaxed_in": "r²SCAN+U+rVV10 (U = 1.7 eV on Mn)", "starting_structure": "a calculated one from the Alexandria database"}, "values": {"mean_charges_e": {"Li": 0.91, "Mn": 1.36, "Ge": 1.03, "Br": -0.7}, "mean_basin_volumes_Å3": {"Li": 3.9, "Mn": 12.4, "Ge": 17.6, "Br": 35.2}}, "ground_state": {"method": "r²SCAN+U+rVV10", "program": "our DFT code", "energy_above_hull_meV_per_atom": 32, "magnetic_order": "antiferromagnetic"}, "run_times": {"this_property": ["Our DFT code, r²SCAN+U+rVV10 single point with Bader charges (20 atoms, 100 k-points, spin-polarised): 1.9 min on 16 vCPUs (Intel Xeon)."]}}